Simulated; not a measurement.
{"formula": "CaLaFeTiO6", "space_group": "Pc", "property": "electronic permittivity and Born charges", "method": {"name": "HSE06 perturbation theory, with the ions held, on the structure from r²SCAN+U (U = 2.5 eV on Fe and 1.4 eV on Ti), in its magnetic order", "program": "dft", "known_error": "In our tests of HSE06 on 15 magnetic insulators, beside four in which it gave no value or didn't finish, the electronic permittivity was typically 6% from the measured one, and no crystal's mean error was much over 10%, except in two compounds of Eu, whose values were 20 and 51% too high."}, "notes": ["The indices and the reflectance, at normal incidence, hold well below the gap and above the vibrations, and the polarisability is by Clausius and Mossotti's relation. A single permittivity is a mean over directions, and the single index and the reflectance follow from the mean electronic permittivity. The principal indices are listed lowest first, and the birefringence is their spread.", "Tensors have x along a and y in the plane of a and b, and a Born tensor is that of the atom at its site's listed position, with a row for each direction of the field. An element's sites are numbered in the structure's order.", "The structure's stability wasn't tested in HSE06.", "The remaining notes are on the crystal's structure and ground state.", "In our tests on oxides, the gap in r²SCAN with a U missed measured ones by 0.5 eV on average, and was about as often too wide as too narrow.", "r²SCAN+U can choose the wrong magnetic order, or give one to a crystal that really has none."], "values": {"electronic_permittivity": 5.07, "refractive_index": 2.25, "principal_refractive_indices": [2.247, 2.249, 2.257], "birefringence": 0.011, "reflectance_below_the_gap": 0.148, "electronic_polarisability_Å3_per_formula_unit": 16.2, "electronic_permittivity_tensor": [[5.09, 0, -0.01], [0, 5.06, 0], [-0.01, 0, 5.05]], "born_charges_e": [{"site": "Ca", "mean": 2.44, "tensor": [[2.49, 0.13, -0.03], [0.09, 2.44, -0.02], [0.02, -0.04, 2.41]]}, {"site": "La", "mean": 4.2, "tensor": [[4.35, 0.27, -0.06], [0.28, 4.12, 0], [0.03, -0.06, 4.11]]}, {"site": "Fe", "mean": 4.45, "tensor": [[4.45, 0.26, 0.37], [-0.17, 4.45, -0.07], [-0.27, -0.09, 4.47]]}, {"site": "Ti", "mean": 6.08, "tensor": [[6.09, 0.27, -0.38], [-0.11, 6.05, 0.12], [0.2, 0.1, 6.1]]}, {"site": "O1", "mean": -2.91, "tensor": [[-3.08, 1.04, -0.1], [1.08, -3.49, -0.43], [-0.11, -0.43, -2.16]]}, {"site": "O2", "mean": -2.82, "tensor": [[-3.06, 1.08, 0.33], [1.05, -3.3, 0.01], [0.31, 0.03, -2.11]]}, {"site": "O3", "mean": -2.89, "tensor": [[-3.35, 1.03, 0.33], [1.07, -3.18, 0.18], [0.34, 0.23, -2.16]]}, {"site": "O4", "mean": -2.83, "tensor": [[-1.94, 0.07, -0.14], [0.13, -2.25, -0.07], [-0.2, -0.09, -4.29]]}, {"site": "O5", "mean": -2.9, "tensor": [[-2.67, 0.07, -0.2], [0.14, -1.76, -0.04], [-0.2, -0.06, -4.27]]}, {"site": "O6", "mean": -2.82, "tensor": [[-3.28, 1.05, -0.12], [1.09, -3.08, -0.25], [-0.13, -0.18, -2.09]]}]}, "structure": {"cell": {"a": 5.474, "b": 5.533, "c": 9.497, "beta": 125.18}, "sites": [["Ca", "2a", 0, 0.2071, 0], ["La", "2a", 0.4849, 0.2808, 0.5007], ["Fe", "2a", 0.7397, 0.2508, 0.2497], ["Ti", "2a", 0.2419, 0.2497, 0.7516], ["O", "2a", 0.0672, 0.0318, 0.2889], ["O", "2a", 0.4032, 0.4649, 0.2071], ["O", "2a", 0.4827, 0.0372, 0.7122], ["O", "2a", 0.5682, 0.2658, 0.9963], ["O", "2a", 0.9227, 0.2293, 0.5038], ["O", "2a", 0.9966, 0.456, 0.7921]], "relaxed_in": "r²SCAN+U (U = 2.5 eV on Fe and 1.4 eV on Ti)", "starting_structure": "a calculated one from the Materials Project"}, "ground_state": {"method": "r²SCAN+U", "program": "dft", "energy_above_hull_meV_per_atom": 13, "magnetic_order": "antiferromagnetic"}, "run_times": {"this_property": ["HSE06 single point (40 atoms, 12 k-points, spin-polarised): 95 s on 16 vCPUs (AMD EPYC).", "HSE06 DFPT permittivity and Born charges with their ground state (40 atoms, 12 k-points, further k-points of its own for the field's response, spin-polarised): 14 min on 32 vCPUs (AMD EPYC).", "Together these used 7.6 vCPU-hours."]}}